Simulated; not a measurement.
{"step": "PH* → H* + P*", "face": "Mo₃Si(110)", "about": "Part of a network of reactions for the thermal atomic layer deposition of Mo3Si on itself. The slab was cut from the crystal at rev-vdW-DF2's lattice (a = 4.891 Å), and is 6.7 Å thick, with its lowest 44% of atoms held and Si outermost. In rev-vdW-DF2 it had the lowest surface energy of 15 endings of 5 low-index faces that aren't polar, each in its smallest cell, at chemical potentials midway between those of the film's equilibria with its two neighbouring solids. In rev-vdW-DF2's tests of this slab with Cl, CO and an adatom, a finer k-mesh than the energies' moved an energy of adsorption by up to 0.008 eV (0.5%), a wider cell (where the site was the same) by 0.005 eV (0.3%), and more held layers by 0.05 eV (3.1%), where the percentages are of those energies' mean size.", "method": "Plane-wave PAW DFT in our DFT code. rev-vdW-DF2 made the structures and vibrations, from starts that learned potentials proposed, and r²SCAN+rVV10, optB88-vdW and RPBE are single points on those structures. optB88-vdW is close kin to rev-vdW-DF2, so their agreement shows little, and RPBE has no dispersion, so it binds large fragments too weakly. A star marks what is adsorbed. Each fragment is alone in its cell on a clean face, where a film that grows is crowded and rough. Energies are electronic, with no zero-point energy unless they say so. The slab is Mo48Si24, with its lowest 32 atoms held, in a cell of 1.35 nm² by 22.5 Å, with a dipole correction. Its k-mesh is 2×2 shifted for structures and 3×3 shifted for energies, which are extrapolated from a Gaussian smearing of 0.2 eV. Each energy had a search for lower electronic states. rev-vdW-DF2's also tested for a magnet, and the other methods have spin only where it found one. Wavenumbers are with the slab held still, so by the reduced mass the stretch of a bond to one of its atoms is too low, by up to about half where that atom is much the lighter. Reactants and products are each at their lowest found, and apart, from runs that aren't among those timed here. Atoms count as bonded within 1.22 times the sum of their covalent radii plus 0.1 Å, and hollows of different stacking aren't told apart.", "search": "The learned potential PET-MAD began 18 scans and 40 guesses with the bonds half made, and refined the lowest, which it also tried at 24 other places. Another learned potential climbed from 32 copies of the lowest tops. DFT tried 3 of the lowest paths, and a lower one may exist. Moves between sites and conformers are taken to be faster than the step. One calculator jumped between all these structures, which is the likely cause of any warning on its trajectory's energy.", "known_errors": ["Against 15 barriers of small molecules on Ru, Rh, Ir and NiAl, derived from measurements (three are those of functionals that match molecular beams, one of them RPBE), the mean absolute error was 0.41 eV (46% of the mean size) in rev-vdW-DF2, 0.50 (55%) in r²SCAN+rVV10, 0.35 (39%) in optB88-vdW and 0.16 (18%) in RPBE. On average rev-vdW-DF2 put the 7 from the gas 0.56 eV (77%) too low, the 5 splittings on the surface 0.29 eV (31%) too low and the 3 recombinations 0.28 eV (22%) too high. In rev-vdW-DF2, 29 differences between them of over 0.2 eV (0.87 on average) were 58% off, and 86% had the right sign. So rev-vdW-DF2 missed our pass mark (0.2 eV and 25%, with differences under 50% off and 85% right in sign). RPBE met it. Trends between faces are barely tested. No measured case had a halogen, a precursor or a large ligand, or was on Mo or a silicide.", "A random 162 steps were searched again on PET-MAD alone, about three times as hard and from another seed. In rev-vdW-DF2 its top was over 0.1 eV lower (about 14% of a typical barrier) in 24, and that much higher in 11. Only 10 of the lower ones were converged saddles that lead to the products, and those were at most 0.5 eV lower.", "As a test of the program alone, VASP made r²SCAN+rVV10 single points on the same structures for 1099 steps of smaller fragments without spin. Its barriers differed from our DFT code's by a mean 0.004 eV (0.6% of their mean size), and by at most 0.03."], "outcome": "The top is a saddle that was converged on DFT's forces, with a negative curvature along its mode. DFT relaxations from its two sides gave the structures before and after it. Those could stop at 0.05 eV/Å, so either may be a shelf and no true minimum.", "top_above_the_reactants_eV": {"rev-vdW-DF2": 0.19, "r²SCAN+rVV10": 0.23, "optB88-vdW": 0.2, "RPBE": 0.21, "range": "0.04 eV, 19% of their mean size (0.04 eV without RPBE)"}, "reaction_energy_eV": {"rev-vdW-DF2": -0.07, "r²SCAN+rVV10": -0.11, "optB88-vdW": 0.0, "RPBE": -0.01, "range": "0.11 eV, of values near zero (0.11 eV without RPBE)", "signs": "too near zero to tell"}, "rates": {"about": "By transition-state theory, at kT/h over the highest in free energy of the top and the two sides, with no tunnelling, diffusion or count of equivalent paths. Where two fragments meet, a constant is per site, and is to be multiplied by both coverages. The adsorbate's atoms vibrate harmonically on a rigid slab, with imaginary modes and those under 50 cm⁻¹ raised to that, which understates the entropy of what is loosely bound.", "°C": [200, 300, 400], "forward": {"rev-vdW-DF2_zero_point_change_to_the_top_eV": -0.06, "rev-vdW-DF2_prefactor_over_the_top_at_300_°C_per_s": "1.4e+13", "log10_rate_constant_per_s": {"rev-vdW-DF2": [11.7, 12.0, 12.2], "r²SCAN+rVV10": [11.3, 11.7, 11.9], "optB88-vdW": [11.5, 11.9, 12.1], "RPBE": [11.5, 11.8, 12.1], "range": [0.4, 0.3, 0.3], "range_without_RPBE": [0.4, 0.3, 0.3]}}, "backward": {"rev-vdW-DF2_zero_point_change_to_the_top_eV": -0.05, "rev-vdW-DF2_prefactor_over_the_top_at_300_°C_per_s": "7.2e+12", "log10_rate_constant_per_s": {"rev-vdW-DF2": [10.6, 11.0, 11.4], "r²SCAN+rVV10": [9.7, 10.3, 10.7], "optB88-vdW": [11.2, 11.5, 11.8], "RPBE": [11.0, 11.4, 11.7], "range": [1.5, 1.2, 1.1], "range_without_RPBE": [1.5, 1.2, 1.1]}}}, "in_rev-vdW-DF2": {"apart": {"PH*": "P to 2 Mo and 1 Si; H to 1 Mo", "H*": "H to 3 Mo", "P*": "P to 2 Mo and 2 Si"}, "along_the_path": {"before": {"eV_against_the_top_on_the_structures_mesh": -0.19, "parting_P1–H2_Å": 1.58, "bonded": "P to 2 Mo and 1 Si; H to 1 Mo"}, "top": {"eV_against_the_top_on_the_structures_mesh": 0.0, "parting_P1–H2_Å": 2.2, "bonded": "P to 2 Mo and 1 Si; H to 1 Mo"}, "after": {"eV_against_the_top_on_the_structures_mesh": -0.2, "parting_P1–H2_Å": 2.89, "bonded": "P to 2 Mo and 2 Si; H to 1 Mo and 1 Si"}}, "at_the_top": {"bonds_to_the_slab_Å": {"P1–Si(s)": [2.24], "P1–Mo(s)": [2.46, 2.61], "H2–Mo(s)": [1.76]}, "bader_charge_e": -0.88, "bader_charges_e": {"P1": -0.64, "H2": -0.24}, "work_function_eV": {"clean": 4.7, "with_it": 4.84}, "d_band_centre_of_the_bonded_atoms_when_clean_eV": -0.28, "largest_move_of_a_slab_atom_Å": 0.15, "wavenumbers_cm-1": "426i 165 188 346 483 1652", "structure_Å": "P1 0.00 0.00 1.45; H2 -1.19 1.84 1.23; Mo(s) -0.09 -1.47 -0.53; Mo(s) -0.89 1.53 -0.48; Si(s) 1.59 0.70 0.03"}}, "run_times": ["a search for a fragment's poses with the learned potential PET-MAD (74 atoms): 65 s on 16 vCPUs (AMD EPYC).", "a search for a step's saddles with the learned potential PET-MAD (74 atoms): 376 s on 16 vCPUs (AMD EPYC).", "rev-vdW-DF2 search for a saddle and its ends in our DFT code, with the learned potential PET-MAD choosing the steps, 2 runs (74 atoms): 369 to 700 s each on 16 vCPUs (AMD EPYC).", "rev-vdW-DF2 relaxation of a slab in our DFT code (72 atoms): 31 s on 16 vCPUs (AMD EPYC).", "rev-vdW-DF2 single point on a slab in our DFT code, with a search for lower electronic states, 3 runs (72 to 74 atoms): 19 to 375 s each on 16 vCPUs (AMD EPYC).", "r²SCAN+rVV10 single point on a slab in our DFT code, with a search for lower electronic states, 2 runs (72 to 74 atoms): 95 to 352 s each on 16 vCPUs (AMD EPYC, Intel Xeon).", "optB88-vdW single point on a slab in our DFT code, with a search for lower electronic states, 2 runs (72 to 74 atoms): 30 to 52 s each on 16 vCPUs (AMD EPYC).", "RPBE single point on a slab in our DFT code, with a search for lower electronic states, 2 runs (72 to 74 atoms): 31 to 39 s each on 16 vCPUs (AMD EPYC).", "searches for saddles and their ends with a learned potential, and not DFT (74 atoms): 14 s on one shared H100.", "rev-vdW-DF2 force constants of an adsorbate by finite differences in our DFT code (74 atoms): 184 s on 16 vCPUs (AMD EPYC)."]}